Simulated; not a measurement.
{"formula": "KPb2InCl6", "space_group": "R3", "property": "spin–orbit splittings at the band edges", "method": {"name": "r²SCAN with spin–orbit coupling", "program": "dft", "known_error": "In our tests on 11 semiconductors with no atom heavier than tellurium, r²SCAN's split-off energies were typically 5% under the measured ones (in Carrier and Wei, arXiv:cond-mat/0403409), while its gaps are usually too narrow, and its spin splittings have had only one test against measurement (Sakano et al., arXiv:1205.3005)."}, "notes": ["The bands, and so the gap, were made self-consistent with spin–orbit coupling, with no atom moved.", "Coordinates of k are in the reciprocal axes of the conventional cell.", "The remaining notes are on the crystal's structure and ground state.", "Without spin–orbit coupling, the gap in r²SCAN+rVV10 of a halide of Tl or Pb is typically about 10% too narrow.", "With spin–orbit coupling a gap in r²SCAN+rVV10 is usually too narrow, so it needn't be nearer the real one than the gap without."], "caution": "The crystal's structure or ground state is in some doubt; see the notes after the results.", "structure": {"cell": {"a": 7.925, "c": 16.891}, "sites": [["K", "3a", 0, 0, 0], ["Pb", "3a", 0, 0, 0.244], ["Pb", "3a", 0, 0, 0.7349], ["In", "3a", 0, 0, 0.493], ["Cl", "9b", 0.0743, 0.395, 0.2913], ["Cl", "9b", 0.0875, 0.7138, 0.8058]], "relaxed_in": "r²SCAN+rVV10", "starting_structure": "a calculated one from the Alexandria database"}, "values": {"r²SCAN_gap_without_the_coupling_eV": 3.16, "r²SCAN_gap_with_the_coupling_eV": 2.44, "valence_top_at": "zone-boundary point k = (0, 0, 1.5)", "conduction_bottom_at": "near k = (0.13, 0.06, 0.03)", "valence_spin_splitting_meV": 0, "valence_spin_splitting_coefficient_α_eV_Å": "under 0.05", "conduction_spin_splitting_meV": 390, "conduction_spin_splitting_coefficient_α_eV_Å": 1.5}, "ground_state": {"method": "r²SCAN+rVV10", "program": "dft", "energy_above_hull_meV_per_atom": 65, "magnetic_order": "none"}, "notes_on_the_results": {"notes": ["Without the coupling, neither edge is a threefold level that lies clear of the other bands, so no split-off energy is given.", "Spins at the valence edge: the band's two branches lie within 1 meV of each other. Near the zone-boundary point k = (0, 0, 1.5) they have no splitting that is linear in k, or one with a coefficient under 0.05 eV Å. The fit gives about 0.019, which is too small to be resolved here.", "Spins at the conduction edge: the band's two branches lie 394 meV apart. The edge lies 0.147 Å⁻¹ from Γ, where time reversal makes them meet, and 116 meV lower than the band there. Near Γ they part by 2αk, with a linear coefficient α of 1.49 eV Å across [0 0 1] and 0.48 along it. The spins mix Rashba's pattern with a radial one. Their component along any one axis makes up at most 38% of their squared length, with each direction of k weighted by its splitting squared. Rashba's pattern makes up 62% of the spins' squared length, with the same weights.", "The remaining notes are on the crystal's structure and ground state.", "The crystal's relaxation moved far from the starting structure."]}, "run_times": {"this_property": ["r²SCAN single point, 2 runs (10 atoms): 5 s (50 k-points) and 7 s (5×5×5 k-mesh) on 4 vCPUs (AMD EPYC).", "r²SCAN single point with band energies, 3 runs (10 atoms, 50 k-points): from 8 s (bands at 19 k-points) to 12 s (bands at 48 k-points) on 4 vCPUs, summing to 30 s.", "r²SCAN+SOC single point with band energies (10 atoms, 50 k-points, with a search for the band edges over many further k-points): 28 s on 16 vCPUs (AMD EPYC).", "Together these used 10 vCPU-minutes."]}}